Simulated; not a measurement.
{"formula": "CdSe", "space_group": "P6_3mc", "property": "relaxed structure and ground state", "method": {"name": "LAK", "program": "VASP 6.6.1", "in_general": "The crystal is relaxed with density functional theory in VASP, a plane-wave PAW code, using LAK, a meta-GGA functional, with spin. DFT starts from a learned potential's guess (PET-MAD or PET-OMat) where that lies near the starting structure, and from the starting structure too where the guess goes far. A few collinear magnetic orders are tried wherever a moment survives, and the relaxation keeps the starting symmetry unless such an order lowers it. All this is at 0 K, for perfectly ordered crystals, without zero-point energy, spin–orbit coupling, a Hubbard U or long-range dispersion forces. VASP gives the energies, forces and stresses, and our own optimiser moves the atoms and the cell, with the stress corrected for the finite cutoff."}, "structure": {"cell": {"a": 4.408, "c": 7.203}, "sites": [["Cd", "2b", "1/3", "2/3", 0], ["Se", "2b", "1/3", "2/3", 0.3752]], "relaxed_in": "LAK", "starting_structure": "a measured one from the Crystallography Open Database", "before_relaxation": {"space_group": "P6_3mc", "cell": {"a": 4.299, "c": 7.01}, "sites": [["Cd", "2b", "1/3", "2/3", 0], ["Se", "2b", "1/3", "2/3", 0.3768]]}}, "values": {"volume_Å3_per_atom": 30.3, "density_g_per_cm3": 5.24, "formation_energy_eV_per_atom": -0.844, "band_gap_eV": 1.27, "least_direct_gap_eV": 1.27, "magnetic_order": "none"}, "measured": ["Measured at an unlisted temperature: a = 4.299 Å and c = 7.010 Å (Freeman et al., Acta Crystallographica A, 1977; COD 9016056). The relaxed volume is 8.0% larger. In the measured cell, the relaxed fractional coordinates put every atom within 0.01 Å of its measured place."], "notes_on_the_results": {"notes": ["Relaxed CdSe: space group P6_3mc, 4 atoms in the primitive cell, 30.30 Å³ per atom, 5.24 g/cm³", "Neighbours: Cd has 4 Se at 2.70 Å [CdSe₄ tetrahedron]. Se has 4 Cd at 2.70 Å.", "Formation energy: −0.844 eV per atom, from hcp Cd (space group P6_3/mmc) and trigonal Se (space group P3_121).", "Magnetism: no moments survive from a start with parallel spins.", "Band gap (LAK): 1.27 eV, direct, at Γ."]}, "run_times": {"this_calculation": ["VASP, LAK single point, 2 runs (4 atoms): 32 s (75 k-points, spin-polarised, light settings) and 45 s (196 k-points) on 4 vCPUs (AMD EPYC).", "The learned potential PET-OMat, finite-difference Hessian to precondition DFT's relaxation (4 atoms): 16 s on 4 vCPUs (AMD EPYC).", "VASP, LAK relaxation (4 atoms, 75 k-points, 4 steps): 95 s on 4 vCPUs (AMD EPYC).", "VASP, LAK single point with band energies (4 atoms, 100 k-points, bands at 67 k-points): 1.7 min on 4 vCPUs (AMD EPYC).", "Together these used 19 vCPU-minutes."]}}